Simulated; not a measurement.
{"material": "amorphous Sn₄₁Zn₄₀In₁₉ oxide", "family": "amorphous oxide semiconductors", "design": {"base": "Sn", "second": "Zn", "second_percent": 40, "third": "In", "third_percent": 19, "fourth": null, "fourth_percent": 0}, "nominal_atomic_percent": {"In": 7.58, "O": 60.08, "Sn": 16.37, "Zn": 15.97}, "method": "One cell of this glass, which learned potentials quenched from the melt and DFT then relaxed. One cell's values scatter about the glass's. Springs kept the hot anions from pairing. So fast a quench leaves more disorder than a real glass has, and the composition may really crystallise or unmix. VASP then calculated the cells in r²SCAN+rVV10 at one k-point, without spin. A cell counts as relaxed if no force is over 0.15 eV/Å. A learned potential proposes how the ions follow a strain or a field, and directions in which it slides are pinned. That can leave one cell's modulus a fifth too high. The moduli are Voigt's averages, an upper bound. Neighbours are counted within 1.32 times the cation's usual distance to its three nearest anions, and their means are over the cations. The mean bond length averages each kind of bond's median. The formation energy is from the elements' crystals and molecules, whose runs had their own cutoff and k-meshes, with no correction. The electrons' responses are plain r²SCAN's. ε∞ is from our DFT code, by perturbation theory on a 3×3×3 mesh, with the cells as VASP had relaxed them. The ions' part of κ is VASP's, with Born charges from a finite field at one k-point. The spectrum is VASP's, of independent electrons on a 3×3×3 mesh, with the empty bands raised by HSE06's shift. Tauc's line is fitted where α is 30,000 to 200,000 per cm, and no gap is given where it ends well below the cells' lowest transitions. The index is at 633 nm, from our DFT code's ε∞, with that spectrum's dispersion.", "check_against_measurements": {"summary": "Against measurements on dense films and bulk glasses of oxides and oxynitrides, this method's mean error, and its root-mean-square error in a change, were: density 1% low and 5% (45 cases); Young's modulus 18% low and 21% (29 cases); index 1% high and 3% (34 cases); dielectric constant κ 3% low and 37% (76 cases); Tauc gap 13% low and 23% (31 cases, and 1 with no value). Over amorphous materials of all sorts, they were 1% high and 2% for 50 bond lengths, and 1% high and 13% for 53 coordination numbers. No formation energy or thermal conductivity was compared. Those cases had ε∞ from VASP's finite field at one k-point, so the index and κ with our DFT code's ε∞ haven't been compared with measurements.", "properties": {"density": {"bar": "met", "least_change_taken_as_resolved": "12%"}, "Young's modulus": {"bar": "missed, with an error in a change of 21% (23% among films), against a bar of 11% and 64% for predicting no change", "least_change_taken_as_resolved": "26%"}, "refractive index": {"bar": "missed, with an error in a change of 4.1% among films, against a bar of 3.5% and 19% for predicting no change", "least_change_taken_as_resolved": "7%"}, "dielectric constant κ": {"bar": "missed, with an error in a change of 37% (45% among films), against a bar of 15% and 90% for predicting no change", "least_change_taken_as_resolved": "57%"}, "mean bond length": {"bar": "missed, with an error in a change of 2.7% among films, against a bar of 2% and 22% for predicting no change", "least_change_taken_as_resolved": "4%"}, "mean coordination number": {"bar": "missed, with an error in a change of 13% (15% among films), against a bar of 10% and 69% for predicting no change", "least_change_taken_as_resolved": "17%"}}}, "atoms_in_the_cell": {"In": 6, "O": 59, "Sn": 17, "Zn": 16}, "density_g_per_cm3": 6.447, "youngs_modulus_gpa": 127.883, "mean_coordination": 5.308, "mean_bond_length_angstrom": 2.068, "formation_energy_ev_per_atom": -1.717, "static_dielectric_constant": 15.302, "refractive_index": 2.141, "bulk_modulus_gpa": 128.184, "shear_modulus_gpa": 47.942, "electronic_dielectric_constant": 4.338, "hse06_gap_between_levels_at_gamma_ev": 2.33, "failures": [], "structure_from_the_learned_potential": {"cubic_cell_side_angstrom": 10.685, "positions_angstrom": {"In": [[2.336, 3.21, 3.076], [8.633, 7.674, 0.105], [4.954, 7.377, 6.383], [3.858, 0.347, 8.453], [1.058, 1.93, 8.401], [3.632, 9.386, 3.916]], "O": [[8.885, 5.098, 6.858], [10.191, 2.511, 7.178], [6.933, 4.746, 8.705], [4.055, 9.352, 9.927], [8.135, 1.924, 0.297], [9.495, 6.558, 9.189], [9.049, 3.063, 4.902], [3.991, 6.534, 0.244], [6.395, 6.184, 5.243], [1.521, 8.772, 0.471], [4.355, 0.622, 4.531], [6.561, 10.37, 10.018], [7.184, 9.409, 2.288], [6.195, 6.505, 2.51], [9.59, 7.408, 1.821], [9.163, 9.412, 9.931], [1.354, 2.271, 1.376], [10.112, 3.586, 9.89], [2.362, 0.756, 9.988], [10.444, 8.345, 6.532], [4.961, 9.542, 7.391], [1.448, 8.637, 8.523], [0.984, 4.644, 4.031], [0.65, 7.228, 3.672], [1.875, 9.996, 2.792], [6.592, 7.356, 10.435], [2.122, 3.459, 9.447], [2.052, 3.184, 6.769], [4.759, 1.602, 6.909], [4.835, 1.992, 9.526], [4.419, 4.43, 8.522], [5.48, 8.647, 4.763], [4.107, 3.459, 4.25], [2.688, 8.356, 5.501], [3.487, 3.924, 1.491], [2.107, 0.454, 7.175], [9.773, 0.666, 2.166], [1.03, 5.776, 6.566], [3.574, 5.792, 6.118], [8.59, 10.617, 7.466], [6.667, 3.924, 3.498], [6.03, 4.262, 0.588], [1.518, 1.926, 4.473], [6.428, 3.383, 6.019], [9.724, 0.379, 4.818], [8.674, 6.004, 3.954], [8.297, 8.933, 4.627], [7.673, 2.161, 8.154], [10.362, 0.936, 9.759], [4.399, 9.21, 1.957], [4.09, 1.057, 1.363], [4.771, 7.074, 8.487], [1.763, 6.06, 9.047], [0.974, 5.552, 1.319], [7.091, 0.837, 5.087], [9.277, 3.86, 1.921], [3.433, 6.364, 3.38], [7.183, 8.024, 7.574], [6.721, 1.496, 2.587]], "Sn": [[5.883, 8.739, 9.028], [2.921, 10.162, 0.905], [10.13, 2.229, 0.771], [5.801, 3.0, 7.965], [7.837, 4.65, 5.197], [2.032, 6.44, 4.862], [5.684, 2.248, 4.354], [8.305, 0.526, 9.408], [2.649, 4.813, 7.667], [7.321, 3.294, 1.653], [8.745, 1.511, 6.214], [3.31, 2.502, 0.122], [0.274, 7.056, 7.931], [10.268, 5.668, 2.772], [5.48, 5.573, 9.87], [7.14, 7.609, 3.804], [8.265, 10.673, 3.421]], "Zn": [[7.882, 6.303, 7.914], [5.901, 0.026, 1.341], [0.375, 3.352, 5.497], [5.191, 7.602, 1.395], [2.876, 7.708, 9.641], [0.796, 4.819, 10.281], [2.854, 5.78, 1.615], [5.651, 10.434, 5.86], [8.641, 8.938, 6.527], [1.415, 9.421, 6.636], [0.543, 0.616, 3.516], [0.39, 9.722, 9.81], [0.661, 8.413, 2.181], [3.013, 1.704, 5.781], [8.956, 3.792, 8.377], [5.044, 5.257, 3.745]]}}, "structure_relaxed_by_dft": {"cubic_cell_side_angstrom": 10.655, "positions_angstrom": {"In": [[2.325, 3.208, 3.066], [8.588, 7.665, 0.129], [4.93, 7.354, 6.354], [3.831, 0.336, 8.421], [1.052, 1.929, 8.377], [3.632, 9.346, 3.903]], "O": [[8.873, 5.099, 6.84], [10.161, 2.519, 7.161], [6.92, 4.731, 8.678], [4.041, 9.331, 9.902], [8.108, 1.911, 0.299], [9.459, 6.536, 9.185], [9.019, 3.05, 4.876], [3.974, 6.521, 0.236], [6.378, 6.168, 5.232], [1.526, 8.749, 0.469], [4.34, 0.617, 4.519], [6.539, 10.342, 9.981], [7.197, 9.352, 2.243], [6.185, 6.468, 2.489], [9.553, 7.396, 1.837], [9.133, 9.387, 9.915], [1.357, 2.262, 1.378], [10.079, 3.585, 9.871], [2.352, 0.764, 9.962], [10.412, 8.292, 6.485], [4.929, 9.503, 7.358], [1.427, 8.612, 8.496], [0.989, 4.639, 4.022], [0.642, 7.221, 3.674], [1.879, 9.969, 2.791], [6.563, 7.331, 10.405], [2.113, 3.46, 9.426], [2.061, 3.162, 6.755], [4.748, 1.585, 6.893], [4.834, 1.977, 9.508], [4.408, 4.407, 8.5], [5.48, 8.62, 4.736], [4.092, 3.457, 4.232], [2.69, 8.331, 5.498], [3.485, 3.937, 1.491], [2.082, 0.449, 7.147], [9.758, 0.645, 2.145], [1.02, 5.743, 6.551], [3.567, 5.762, 6.099], [8.603, 10.581, 7.445], [6.652, 3.898, 3.488], [6.01, 4.23, 0.572], [1.506, 1.932, 4.461], [6.399, 3.374, 6.009], [9.707, 0.371, 4.803], [8.645, 5.979, 3.945], [8.287, 8.906, 4.599], [7.648, 2.143, 8.132], [10.335, 0.938, 9.73], [4.4, 9.2, 1.947], [4.079, 1.077, 1.378], [4.753, 7.044, 8.454], [1.757, 6.05, 9.021], [0.97, 5.544, 1.323], [7.075, 0.833, 5.074], [9.249, 3.853, 1.918], [3.43, 6.389, 3.376], [7.158, 8.016, 7.55], [6.706, 1.467, 2.577]], "Sn": [[5.855, 8.713, 8.998], [2.912, 10.151, 0.909], [10.106, 2.224, 0.774], [5.787, 2.983, 7.95], [7.81, 4.635, 5.193], [2.023, 6.427, 4.857], [5.661, 2.237, 4.346], [8.285, 0.522, 9.378], [2.642, 4.796, 7.65], [7.298, 3.271, 1.649], [8.73, 1.504, 6.194], [3.312, 2.511, 0.123], [0.255, 7.024, 7.911], [10.237, 5.66, 2.77], [5.459, 5.557, 9.842], [7.134, 7.576, 3.778], [8.248, 10.634, 3.396]], "Zn": [[7.852, 6.3, 7.897], [5.893, 0.017, 1.316], [0.373, 3.357, 5.491], [5.178, 7.586, 1.387], [2.851, 7.691, 9.622], [0.787, 4.822, 10.257], [2.844, 5.792, 1.621], [5.652, 10.394, 5.849], [8.617, 8.908, 6.499], [1.395, 9.392, 6.608], [0.551, 0.608, 3.511], [0.389, 9.7, 9.782], [0.653, 8.399, 2.179], [2.998, 1.686, 5.752], [8.917, 3.796, 8.367], [5.026, 5.24, 3.723]]}}, "run_times": ["r²SCAN response to a field in our DFT code, 4 runs (98 to 103 atoms): 27 to 32 s each on one H100."]}